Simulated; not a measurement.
{"formula": "YAsS3", "space_group": "Ama2", "property": "lattice thermal conductivity", "of": {"temperature_K": 300}, "method": {"name": "the phonons' Boltzmann equation with three-phonon, four-phonon and isotope scattering, and wave-like tunnelling between branches, on forces from r²SCAN+rVV10", "program": "The DFT code, phono3py 4.13 and FourPhonon 1.3, with our own scripts for the force constants", "known_error": "In our test of r²SCAN near 300 K on 44 crystals that are bonded in three dimensions, it lay typically 13% above single crystals' measured values and 50% above polycrystals', and one in ten was off by a factor of 2."}, "notes": ["The crystal is taken as perfectly ordered, and any mixing of its elements on one kind of site, as in a solid solution, would usually lower the conductivity, and greatly if their masses differ widely.", "The conductivity is a mean over directions, for the perfect lattice as it is at 0 K, whether or not that survives to this temperature.", "The force constants were fitted to the forces in 142 randomly displaced supercells, with Born charges found by perturbation theory with r²SCAN.", "The strongest bonds set the cubic forces' share, which says little of a loosely held atom.", "The carriers' medians are weighted by the heat that each mode carries, and that of the free path needn't be the product of the other two. These medians follow whichever modes still carry the heat, so more scattering can raise them.", "Branches are counted from the lowest at each wavevector.", "The phonons' mesh has 1,134 wavevectors, and a listed mode's share of the heat is that of all its equivalent wavevectors together. The modes nearest Γ also stand for the longer waves that the mesh misses, so their shares, and those of the lowest frequencies, depend on the mesh. The four-phonon rates are sampled at random, so the lifetime and share of a mode that is scattered mostly that way can be far off.", "Tunnelling between branches is in the conductivity, and is left out of the shares of the heat and of the medians.", "An element's sites are numbered in the order in which the structure lists them.", "Wavevectors q are in the reciprocal axes of the conventional cell.", "The remaining notes are on the crystal's structure and ground state.", "The gap in r²SCAN+rVV10 is typically 20 to 30% too narrow, by our tests."], "structure": {"cell": {"a": 10.147, "b": 7.558, "c": 7.006}, "sites": [["Y", "4a", 0, 0, 0], ["As", "4b", 0.25, 0.1793, 0.3726], ["S", "4b", 0.25, 0.3858, 0.6089], ["S", "8c", 0.0794, 0.2913, 0.2028]], "relaxed_in": "r²SCAN+rVV10", "starting_structure": "a calculated one from the Alexandria database"}, "values": {"conductivity_W_per_m_K": 1.3, "conductivity_by_axis_W_per_m_K": {"a": 1.4, "b": 1.4, "c": 0.97}, "isotopically_pure_conductivity_W_per_m_K": 1.3, "conductivity_in_100_nm_grains_W_per_m_K": 1.0, "conductivity_by_axis_within_one_100_nm_grain_W_per_m_K": {"a": 1.1, "b": 1.1, "c": 0.82}, "frequency_below_which_heat_is_carried_in_100_nm_grains_cm-1": {"50%": 46, "90%": 160}, "percent_of_heat_by_the_lowest_three_branches_in_100_nm_grains": 56, "lattice_thermal_diffusivity_mm2_per_s": 0.89, "isochoric_heat_capacity_MJ_per_m3_K": 1.41, "heat_carriers": {"median_free_path_nm": 10, "median_speed_km_per_s": 1.9, "median_lifetime_ps": 5.6, "percent_of_heat_capacity_that_carries_half_the_heat": 1.3}, "frequency_below_which_heat_is_carried_cm-1": {"50%": 36, "90%": 141}, "percent_of_heat_by_frequency_cm-1": {"0 to 25": 31, "25 to 50": 30, "50 to 75": 13, "75 to 100": 7, "100 to 125": 5, "125 to 150": 4, "150 to 175": 2, "175 to 200": 1, "200 to 225": 1, "over 225": 4}, "percent_of_heat_by_branch": {"1": 21, "2": 21, "3": 22, "4": 5, "5": 6, "6": 3, "7 to 30": 22}, "modes_that_carry_the_most_heat": [{"branch": 3, "at": "q = (1/7, 0, 0)", "equivalent_wavevectors": 2, "frequency_cm-1": 23, "speed_km_per_s": 4.7, "lifetime_ps": 27, "percent_of_heat": 2.5}, {"branch": 3, "at": "q = (1/7, 1/9, 0)", "equivalent_wavevectors": 4, "frequency_cm-1": 27, "speed_km_per_s": 4.0, "lifetime_ps": 20, "percent_of_heat": 2.5}, {"branch": 3, "at": "q = (0, 1/9, 0)", "equivalent_wavevectors": 2, "frequency_cm-1": 18, "speed_km_per_s": 3.4, "lifetime_ps": 42, "percent_of_heat": 2.3}, {"branch": 3, "at": "q = (1/7, 0, 1/9)", "equivalent_wavevectors": 4, "frequency_cm-1": 26, "speed_km_per_s": 4.0, "lifetime_ps": 14, "percent_of_heat": 1.9}, {"branch": 3, "at": "q = (1/7, 1/9, 1/9)", "equivalent_wavevectors": 8, "frequency_cm-1": 33, "speed_km_per_s": 3.5, "lifetime_ps": 10, "percent_of_heat": 1.8}, {"branch": 1, "at": "q = (1/7, 2/9, 1/9)", "equivalent_wavevectors": 8, "frequency_cm-1": 21, "speed_km_per_s": 3.0, "lifetime_ps": 14, "percent_of_heat": 1.6}, {"branch": 2, "at": "q = (0, 1/9, 0)", "equivalent_wavevectors": 2, "frequency_cm-1": 14, "speed_km_per_s": 2.9, "lifetime_ps": 39, "percent_of_heat": 1.5}, {"branch": 2, "at": "q = (1/7, 1/9, 1/9)", "equivalent_wavevectors": 8, "frequency_cm-1": 22, "speed_km_per_s": 2.4, "lifetime_ps": 17, "percent_of_heat": 1.5}], "heat_capacity_weighted_anharmonic_linewidth_percent_of_frequency": 3.5, "cubic_forces_at_classical_thermal_displacements_percent_of_harmonic": 19, "four_phonon_percent_of_heat_carrying_phonons_scattering": 16, "tunnelling_percent_of_conductivity": 15}, "ground_state": {"method": "r²SCAN+rVV10", "program": "dft", "energy_above_hull_meV_per_atom": 82, "magnetic_order": "none"}, "notes_on_the_results": {"notes": ["The conductivity would be 18% higher without four-phonon scattering, and unchanged in the relaxation-time approximation.", "Our own correction for the longest sound waves, which phono3py's mesh samples poorly, gives 9% of the conductivity.", "The grains' walls are taken to scatter every phonon. The conductivity in grains includes 0.19 W/(m K) of tunnelling, which was calculated again with the walls' scattering added to the modes' widths. The values by axis within one grain include tunnelling.", "Tunnelling isn't calculated again for the mean values without four-phonon scattering and with one isotope of each element, but is held at 0.19 W/(m K).", "By the fitted force constants, the lowest optical mode at Γ is 48 cm⁻¹, moving the atoms mostly along b, with 45% of its kinetic energy on Y, 45% on S (45% on S2) and 10% on As; and the lowest mode of the waves that double the cell, at q = (1/2, 0, 0), is 22 cm⁻¹, with 42% of its kinetic energy on Y, 36% on S (28% on S2) and 22% on As. Under 40 cm⁻¹ the fit can be off by tens of cm⁻¹, and can hide a weak instability. A mode can be low because its atoms are heavy, so these shares needn't show which atom is held most loosely.", "A separate calculation of its harmonic spectrum, by frozen waves, found no imaginary mode at its own wavevectors."]}, "run_times": {"this_property": ["Drawing of randomly displaced supercells: 1 s on 4 vCPUs (AMD EPYC).", "r²SCAN+rVV10 single point, 146 runs: from 5 s (40 atoms, 8 k-points) to 16 s (50 atoms, 8 k-points) on 16 vCPUs (AMD EPYC), summing to 25 min.", "r²SCAN DFPT permittivity and Born charges with their ground state (10 atoms, 72 k-points, further k-points of its own for the field's response): 30 s on 16 vCPUs (AMD EPYC).", "phono3py and FourPhonon, phonon Boltzmann transport with three-phonon scattering and randomly sampled four-phonon processes, after a fit of force constants to given forces (10 atoms, 1,134 three-phonon q-points): 4.5 min on 16 vCPUs (AMD EPYC).", "Together these used 8.0 vCPU-hours."]}}